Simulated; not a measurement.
{"formula": "BiCdO2Cl", "space_group": "P2_1/m", "property": "relaxed structure and ground state", "method": {"name": "LDA", "program": "dft", "in_general": "The crystal is relaxed with density functional theory in a plane-wave PAW code, using LDA, the local density approximation, with spin. DFT starts from a learned potential's guess (PET-MAD or PET-OMat) where that lies near the starting structure, and from the starting structure too where the guess goes far. A few collinear magnetic orders are tried wherever a moment survives, and the relaxation keeps the starting symmetry unless such an order lowers it. All this is at 0 K, for perfectly ordered crystals, without zero-point energy, spin–orbit coupling, a Hubbard U or long-range dispersion forces.", "caveats": ["Spin–orbit coupling, which is left out, may narrow this gap. In our tests on 266 insulators with bismuth, pooled over methods from PBE and r²SCAN to hybrids and G₀W₀, it took 0.45 eV off the gap in the median, and up to 1.7.", "Its PAW files were made for PBE, and in tests two programs' LDA formation energies typically differed by 0.01 eV per atom, and by 0.02 in oxides."]}, "structure": {"cell": {"a": 5.93, "b": 4.103, "c": 7.46, "beta": 100.64}, "sites": [["Bi", "2e", 0.198, 0.25, 0.4039], ["Cd", "2e", 0.1595, 0.25, 0.9036], ["O", "2e", 0.9548, 0.25, 0.5937], ["O", "2e", 0.988, 0.25, 0.1444], ["Cl", "2e", 0.5437, 0.25, 0.8146]], "relaxed_in": "LDA", "starting_structure": "a measured one from the Crystallography Open Database", "before_relaxation": {"space_group": "P2_1/m", "cell": {"a": 6.059, "b": 4.14, "c": 7.588, "beta": 101.53}, "sites": [["Bi", "2e", 0.1899, 0.25, 0.4046], ["Cd", "2e", 0.1637, 0.25, 0.9092], ["O", "2e", 0.945, 0.25, 0.6], ["O", "2e", 0.987, 0.25, 0.136], ["Cl", "2e", 0.536, 0.25, 0.8182]]}}, "values": {"volume_Å3_per_atom": 17.84, "density_g_per_cm3": 7.24, "formation_energy_eV_per_atom": -1.418, "band_gap_eV": 3.06, "least_direct_gap_eV": 3.19, "magnetic_order": "none"}, "measured": ["Measured at 293 K: a = 6.059 Å, b = 4.140 Å, c = 7.588 Å and β = 101.53° (Kirik et al., Acta Crystallographica C, 2001; COD 2012362). The relaxed volume is 4.3% smaller. In the measured cell, the relaxed fractional coordinates put every atom within 0.09 Å of its measured place."], "notes_on_the_results": {"notes": ["Relaxed BiCdO₂Cl: space group P2_1/m, 10 atoms in the primitive cell, 17.84 Å³ per atom, 7.24 g/cm³", "Neighbours: Bi has 4 O (1 at 2.10, 1 at 2.20 and 2 at 2.24 Å) and 3 Cl (2 at 3.18 and 1 at 3.36 Å). Cd has 4 O (1 at 2.22, 2 at 2.23 and 1 at 2.40 Å) and 3 Cl (1 at 2.49 and 2 at 3.22 Å) [1 more Cl at 3.59 Å]. O1 has 3 Bi (1 at 2.20 and 2 at 2.24 Å) and 1 Cd at 2.40 Å. O2 has 1 Bi at 2.10 Å and 3 Cd (1 at 2.22 and 2 at 2.23 Å). Cl has 3 Cd (1 at 2.49 and 2 at 3.22 Å) and 3 Bi (2 at 3.18 and 1 at 3.36 Å). The shortest Cd–Cd distance is 3.30 Å, Bi–Cd 3.49 Å and Bi–Bi 3.61 Å.", "The strongest bonds, judged by their lengths, form layers, but the longer bonds between those, of which the shortest is Bi–Cl at 3.18 Å, add up to enough for the network to count as three-dimensional. They wouldn't if all were about 0.1 Å longer, so calling it three-dimensional says little about how firmly the layers hold.", "Formation energy: −1.418 eV per atom, from rhombohedral Bi (space group R-3m), hcp Cd (space group P6_3/mmc), O₂ molecules and Cl₂ molecules.", "Magnetism: no moments survive from a start with parallel spins.", "Band gap (LDA): 3.06 eV, indirect, from a point near k = (0.2, 0, 0.25) to the zone-boundary point k = (0, 0, 0.5). At their nearest, the two edges' k-points lie 0.27 Å⁻¹ apart. The least direct gap is 3.19 eV, at the zone-boundary point k = (0, 0, 0.5). Spin–orbit coupling, which is left out, may narrow this gap. In our tests on 266 insulators with bismuth, pooled over methods from PBE and r²SCAN to hybrids and G₀W₀, it took 0.45 eV off the gap in the median, and up to 1.7. Here k is in the reciprocal axes of the conventional cell."]}, "run_times": {"this_calculation": ["LDA single point (10 atoms, 48 k-points, spin-polarised): 9 s on 4 vCPUs (Intel Xeon).", "LDA relaxation (10 atoms, 48 k-points, 10 steps): 17 s on 4 vCPUs (Intel Xeon).", "LDA relaxation (10 atoms, 200 k-points, 2 steps): 5 s on 16 vCPUs (AMD EPYC).", "LDA single point with band energies, 3 runs (10 atoms, 48 k-points): from 7 s (bands at 65 k-points) to 14 s (bands at 121 k-points) on 4 vCPUs, summing to 28 s.", "Together these used 4.9 vCPU-minutes."]}}